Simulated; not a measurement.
{"formula": "AgAuBi", "space_group": "P4/nmm", "property": "optical response and colour of a metal", "method": {"name": "r²SCAN", "program": "dft", "known_error": "In our tests on 21 metals, its reflectance near 633 nm missed the measured one by 4 percentage points in the median, but by 19 to 28 in copper, TiN and AuAl₂, and in an earlier test by 38 in VN."}, "notes": ["The spectrum is that of independent particles, without local fields or spin–orbit coupling. The free electrons' damping isn't calculated, but taken as 0.1 eV. The transitions between bands are smeared by 0.1 eV, and their lifetimes, which would smooth peaks and dips, are left out.", "A reflectance is a flat surface's at normal incidence, and the colour is that of its mirror reflection in daylight. They and ε are means over polarisations. The film is free-standing and has that mean ε, and the sunlight is AM1.5G. The sphere is far smaller than the wavelength, and a value for a range is a mean over photon energy.", "r²SCAN puts the filled d bands of Ag and Au too high, so any transitions from them begin too low, in a true metal by some tenths of an eV.", "The lowest plasmon is taken as the first energy at which ε₁ rises through zero with an ε₂ under 2, or under 5 if that zero is sharp. The strongest peak of energy loss can lie far higher. Over 8 eV ε₁ often grazes zero, so the plasmon can be many eV wide, and another zero could have counted. Its energy hasn't been tested against measurement."], "values": {"unscreened_plasma_energy_of_free_electrons_eV": 6.75, "least_unscreened_plasma_energy_over_polarisations_eV": 6.2, "polarisation_of_plasmon_and_onset": "across c", "lowest_plasmon_eV": 10.67, "interband_onset_eV": null, "reflectance_percent": {"450 nm": 70, "550 nm": 71, "633 nm": 77, "650 nm": 79}, "permittivity_at_633_nm": {"ε1": -18, "ε2": 14}, "interband_ε2": {"0.5 eV": 56, "0.75 eV": 67, "1 eV": 55, "1.25 eV": 47, "1.5 eV": 34, "2 eV": 14, "3 eV": 7.4, "5 eV": 4.7}, "plasmonic_quality_−ε1/ε2_at_633_nm": 1.3, "colour_CIELAB": {"L*": 88, "a*": 1, "b*": 1, "C*": 2}, "sunlight_absorbed_by_an_opaque_piece_percent": 23, "daylight_through_a_10_nm_film_percent": 23, "width_of_hyperbolic_range_eV": 0.0, "absorption_of_a_small_sphere_in_water_um2_per_um3": {"400 to 700 nm": 16, "700 to 1350 nm": 2.3}, "mean_interband_ε2_from_800_to_2500_nm": 54}, "structure": {"origin_choice": 2, "cell": {"a": 4.28, "c": 7.249}, "sites": [["Ag", "2a", 0.75, 0.25, 0], ["Au", "2c", 0.25, 0.25, 0.2672], ["Bi", "2c", 0.25, 0.25, 0.6733]], "relaxed_in": "r²SCAN", "starting_structure": "a calculated one from the Alexandria database"}, "ground_state": {"method": "r²SCAN", "program": "dft", "energy_above_hull_meV_per_atom": 65, "magnetic_order": "none"}, "notes_on_the_results": {"notes": ["The free electrons' plasma energy is 6.75 eV (7.0 across c and 6.2 along c). The plasmon is given for light polarised across c, where the crystal conducts best. With the transitions between bands, the lowest plasmon lies at 10.67 eV, where that polarisation's ε₁ rises through zero and ε₂, with the free electrons' part, is 1.4.", "Up to 8 eV, the mean ε₂ of the transitions between bands has a local peak of 71 at 0.7 eV. For light polarised across c, the ε₂ of the transitions between bands is already over 1 at 0.3 eV, the lowest energy that is looked at, so no onset is given. A clear window, in which it stays under 1 just above the plasmon, is looked for only where the plasmon lies under 5 eV.", "At 633 nm, depending on the polarisation, it reflects 75% across c and 82% along c, a contrast of 8 points by the unrounded values.", "The absorption of a small sphere of it in water has no strong, clear peak between 0.5 and 5 eV, but rises to 115 μm² per μm³ by 5 eV. The sphere's plasmon needs ε₁ near −3.5 and a small ε₂."]}, "run_times": {"this_property": ["r²SCAN single point with independent-particle optics (6 atoms, 432 k-points, 94 bands, k·p interpolation between the k-points): 58 s on 4 vCPUs (AMD EPYC)."]}}